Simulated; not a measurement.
{"formula": "As2Se2S", "space_group": "P-1", "property": "relaxed structure and formation energy", "method": {"name": "r²SCAN+rVV10", "program": "dft", "known_error": "On crystals of molecules or chains in our tests, it missed measured formation enthalpies by 0.07 eV per atom and volumes by 3% on average. Its competing phases and elements may have used any of our builds. Put on one zero, their energies agreed within 0.13 meV per atom in nine of ten, but about one magnetic run in fifty ended in another state."}, "notes": ["DFT took every step of the relaxation. No distortion of lower symmetry was looked for, except any that an order of spins or orbitals brings, so the crystal may be unstable against one.", "The hull is built from a list of measured and predicted phases of these elements, in the same method. Most of those were relaxed by a learned potential and then loosely by DFT, which in a few left the potential's cell as it was.", "A label such as As1 counts that element's sites, in the structure's order.", "The formation energy is relative to grey As, trigonal Se and orthorhombic S₈."], "caution": "Some of these results are doubtful; see the notes after them.", "structure": {"cell": {"a": 3.452, "b": 9.331, "c": 9.917, "alpha": 58, "beta": 80.83, "gamma": 79.01}, "sites": [["As", "2i", -0.2167, 0.1758, 0.3091], ["As", "2i", -0.0229, 0.7608, 0.3604], ["Se", "2i", 0.01, 1.0506, 0.1486], ["Se", "2i", 0.2318, 0.3859, 0.1756], ["S", "2i", 0.4417, 0.3398, 0.7259]], "relaxed_in": "r²SCAN+rVV10", "before_relaxation": {"source": "a calculated one from the Alexandria database", "space_group": "P-1", "cell": {"a": 3.482, "b": 9.54, "c": 11.5, "alpha": 70.41, "beta": 84.61, "gamma": 79.8}, "sites": [["As", "2i", 0.0154, 0.1205, 0.2906], ["As", "2i", 0.1804, 0.7145, 0.3804], ["Se", "2i", 0.0349, 0.9289, 0.194], ["Se", "2i", 0.4772, 0.2875, 0.1738], ["S", "2i", 0.2249, 0.4205, 0.6695]]}}, "values": {"formation_energy_eV_per_atom": -0.056, "energy_above_hull_meV_per_atom": 97, "cohesive_energy_eV_per_atom": 2.98, "band_gap_eV": 0.71, "gap_is_direct": false, "least_direct_gap_eV": 0.73, "density_g_per_cm3": 4.26, "volume_Å3_per_atom": 26.52, "magnetic_order": "none", "dimensions_of_bonding": 1, "is_polar": false, "nearest_neighbours_Å": {"As–S": 2.29, "As–Se": 2.39}, "neighbours": {"As1": "3 Se (1 at 2.39, 1 at 2.40 and 1 at 2.42 Å) [AsSe₃ trigonal pyramid]", "As2": "2 S at 2.29 and 2.34 Å and 1 Se at 2.40 Å [AsS₂Se trigonal pyramid]", "Se1": "2 As at 2.39 and 2.40 Å (96° apart)", "Se2": "2 As at 2.40 and 2.42 Å (92° apart)", "S": "2 As at 2.29 and 2.34 Å (97° apart)"}, "lowest_mixture_of_other_formulas": [{"formula": "As2Se3", "space_group": "P2_1/c", "share_of_atoms": 0.5, "formation_energy_eV_per_atom": -0.137, "structure_is_from": "the Materials Project"}, {"formula": "As2SeS2", "space_group": "P2_1/c", "share_of_atoms": 0.5, "formation_energy_eV_per_atom": -0.17, "structure_is_from": "our own calculations"}], "energy_above_that_mixture_meV_per_atom": 97}, "measured": ["Measured on As40S20Se40 (amorphous): optical gap 1.94 eV.", "Measured on As2SSe2 (amorphous): optical gap 1.62 eV (298 K, glass; edge at 15% transmission, 0.178 cm thick (absorption about 8 cm-1), optical transmission)."], "notes_on_the_results": {"notes": ["The crystal's relaxation moved far from the starting structure.", "Through its 3 Se, As1 shares corners with 3 As (As–Se–As 92 to 96°). Through its 1 Se and 2 S, As2 shares corners with 3 As (As–S/Se–As 96 to 97°).", "The strongest bonds, judged by their lengths, form chains, and the shortest contact between those is Se–Se at 3.42 Å.", "Started from a learned potential's guess instead, DFT relaxes the crystal into another form, which isn't clearly lower.", "Another structure of this formula, one from our own calculations in space group P1, whose strongest bonds, judged by their lengths, form layers, lies 96 meV per atom below the crystal. That structure has a formation energy of −0.152 eV per atom and 25.2 Å³ per atom, and is listed with 20 atoms in its primitive cell. On its own mesh of k-points, that structure's gap is 1.7 eV in r²SCAN+rVV10.", "No moments survive from a start with parallel spins.", "The band gap is indirect, from Γ to the zone-boundary point k = (0, 0, 0.5). The least direct gap lies at the zone-boundary point k = (0, 0, 0.5). Here k is in the reciprocal axes of the conventional cell.", "At its size, the gap in r²SCAN+rVV10 is typically 20 to 40% too narrow, by our tests, and can be under half the real one."]}, "run_times": {"relaxation_and_ground_state": ["The learned potential PET-MAD, first guess at the structure, which DFT may not use (10 atoms): 14 s on 4 vCPUs (Intel Xeon).", "r²SCAN+rVV10 single point, 2 runs (10 atoms, spin-polarised): 8 s (40 k-points) and 8 s (32 k-points) on 16 vCPUs (AMD EPYC).", "r²SCAN+rVV10 relaxation, 7 runs (10 atoms): from 13 s (168 k-points, 2 steps) to 63 s (81 k-points, 23 steps) on 16 vCPUs (AMD EPYC), summing to 2.9 min.", "r²SCAN+rVV10 single point with band energies, 2 runs (10 atoms, 108 k-points): 7 s (bands at 35 k-points) and 21 s (bands at 269 k-points) on 16 vCPUs (AMD EPYC).", "Together these used 58 vCPU-minutes."]}}